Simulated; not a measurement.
{"formula": "LaMoO5", "space_group": "P2_1/c", "property": "orbital make-up of the electronic states", "method": {"name": "r²SCAN, with Löwdin's projections of the states", "program": "our DFT code", "known_error": "In our tests on 61 crystals, our DFT code and VASP agreed within 0.05 eV on a centre and 1 point on a share nine times in ten, but another choice of orbitals often changes a share by 10 to 60% of itself, and typically moves a centre by 0.1 eV, or by 0.3 for an early metal's d and 0.7 for a metal's p."}, "notes": ["Our DFT code projects the states on free atoms' orbitals, made orthogonal by Löwdin's method, and our own script averages over energy, so counts and shares are approximate.", "A shell's centre is the mean energy of the middle 80% of its filled states, over all its element's atoms, and its marks are the means around their 10% and 90% points. Its count includes its share of the bonds, so a formally empty shell has one too.", "What a shell has below the lowest energy that is counted, as in the 2s bands of N, O and F, is left out, so its count can be short.", "Energies are from the valence-band top, and states are counted down to −12 eV. A shell may have gaps between its marks, so its centre is a mean and needn't be a level. Weight in a distant band can pull a mark far out, and the centre too.", "The shares of the highest filled and the lowest empty state are means over any states that are degenerate with them. Those within 0.3 eV can differ, since a flatter band nearby can outweigh that state.", "The rest of the states lies in shells that aren't named, such as most elements' outer s, or in no orbital, as between the atoms. Most metals' empty p shells aren't projected on, so their neighbours' counts and shares take in part of that weight.", "The d shell of La is wide enough to take in part of the neighbours' states, so its weight in the filled states can be too high.", "The f shell of La is empty in the free atom, so its count is mixed in from other states, and its weight in the filled states depends much on the projection.", "r²SCAN puts the empty f levels of La too low, so their share of the lowest empty states can be too high.", "The remaining notes are on the crystal's structure and ground state.", "The gap in r²SCAN is typically 20 to 30% too narrow, by our tests."], "structure": {"cell": {"a": 5.417, "b": 13.11, "c": 7.163, "beta": 115.57}, "sites": [["La", "4e", 0.1591, 0.0686, 0.2844], ["Mo", "4e", 0.4157, 0.1329, 0.8544], ["O", "4e", 0.0466, 0.5516, 0.9859], ["O", "4e", 0.2142, 0.0564, 0.9497], ["O", "4e", 0.2844, 0.6601, 0.4278], ["O", "4e", 0.2613, 0.2495, 0.2577], ["O", "4e", 0.4842, 0.5749, 0.8299]], "relaxed_in": "r²SCAN", "starting_structure": "a calculated one from the Alexandria database"}, "values": {"filled_shells": {"La 5d": {"electrons_per_atom": 1.0, "centre_eV": -3.91, "lower_mark_eV": -5.5, "upper_mark_eV": -1.7}, "La 4f": {"electrons_per_atom": 0.2, "centre_eV": -2.73, "lower_mark_eV": -5.0, "upper_mark_eV": -0.8}, "Mo 4d": {"electrons_per_atom": 3.4, "centre_eV": -5.1, "lower_mark_eV": -5.6, "upper_mark_eV": -4.3}, "O 2p": {"electrons_per_atom": 4.6, "centre_eV": -3.36, "lower_mark_eV": -5.3, "upper_mark_eV": -1.5}}, "shares_within_0.3_eV_of_the_valence_band_top_percent": {"O 2p": 94, "La 5d": 2, "La 4f": 1, "Mo 4d": 1, "the rest": 2}, "shares_within_0.3_eV_of_the_conduction_band_bottom_percent": {"Mo 4d": 54, "O 2p": 29, "La 5d": 9, "La 4f": 4, "the rest": 5}, "shares_of_the_highest_filled_state_percent": {"O 2p": 94, "La 5d": 3, "La 4f": 1, "Mo 4d": 1, "the rest": 1}, "shares_of_the_lowest_empty_state_percent": {"Mo 4d": 54, "O 2p": 25, "La 5d": 15, "La 4f": 2, "the rest": 4}}, "ground_state": {"method": "r²SCAN", "program": "our DFT code", "energy_above_hull_meV_per_atom": 59, "magnetic_order": "none"}, "run_times": {"this_property": ["Our DFT code, r²SCAN single point with density of states (28 atoms, 60 k-points, 495-point k-mesh for the density of states): 53 s on 16 vCPUs (AMD EPYC)."]}}